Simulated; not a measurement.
{"formula": "PbAl12O19", "space_group": "P6_3/mmc", "property": "orbital make-up of the electronic states", "method": {"name": "r²SCAN, with Löwdin's projections of the states", "program": "our DFT code", "known_error": "In our tests on 61 crystals, our DFT code and VASP agreed within 0.05 eV on a centre and 1 point on a share nine times in ten, but another choice of orbitals often changes a share by 10 to 60% of itself, and typically moves a centre by 0.1 eV, or by 0.3 for an early metal's d and 0.7 for a metal's p."}, "notes": ["Our DFT code projects the states on free atoms' orbitals, made orthogonal by Löwdin's method, and our own script averages over energy, so counts and shares are approximate.", "A shell's centre is the mean energy of the middle 80% of its filled states, over all its element's atoms, and its marks are the means around their 10% and 90% points. Its count includes its share of the bonds, so a formally empty shell has one too.", "What a shell has below the lowest energy that is counted, as in the 2s bands of N, O and F, is left out, so its count can be short.", "Energies are from the valence-band top, and states are counted down to −12 eV, or −17 for Pb 6s. A shell may have gaps between its marks, so its centre is a mean and needn't be a level. Weight in a distant band can pull a mark far out, and the centre too.", "The shares of the highest filled and the lowest empty state are means over any states that are degenerate with them. Those within 0.3 eV can differ, since a flatter band nearby can outweigh that state.", "The rest of the states lies in shells that aren't named, such as most elements' outer s, or in no orbital, as between the atoms.", "These states are calculated without spin–orbit coupling, which would split Pb 6p.", "The remaining notes are on the crystal's structure and ground state.", "The gap in r²SCAN is typically 20 to 30% too narrow, by our tests.", "With spin–orbit coupling a gap in r²SCAN is usually too narrow, so it needn't be nearer the real one than the gap without."], "caution": "The crystal's structure or ground state is in some doubt; see the notes after the results.", "values": {"filled_shells": {"Pb 6s": {"electrons_per_atom": 1.8, "centre_eV": -4.76, "lower_mark_eV": -7.0, "upper_mark_eV": -0.2}, "Pb 6p": {"electrons_per_atom": 0.8, "centre_eV": -2.8, "lower_mark_eV": -4.7, "upper_mark_eV": -1.3}, "Al 3p": {"electrons_per_atom": 0.7, "centre_eV": -4.52, "lower_mark_eV": -6.7, "upper_mark_eV": -2.3}, "O 2p": {"electrons_per_atom": 5.2, "centre_eV": -3.25, "lower_mark_eV": -6.3, "upper_mark_eV": -1.0}}, "shares_within_0.3_eV_of_the_valence_band_top_percent": {"O 2p": 74, "Pb 6s": 24, "the rest": 2}, "shares_within_0.3_eV_of_the_conduction_band_bottom_percent": {"Pb 6p": 71, "O 2p": 11, "Al 3p": 5, "the rest": 14}, "shares_of_the_highest_filled_state_percent": {"O 2p": 68, "Pb 6s": 30, "the rest": 1}, "shares_of_the_lowest_empty_state_percent": {"Pb 6p": 72, "O 2p": 9, "Al 3p": 5, "the rest": 14}}, "structure": {"cell": {"a": 5.579, "c": 21.957}, "sites": [["Pb", "2c", "1/3", "2/3", 0.25], ["Al", "2a", 0, 0, 0], ["Al", "2b", 0, 0, 0.25], ["Al", "4f", "1/3", "2/3", 0.5285], ["Al", "4f", "1/3", "2/3", 0.6904], ["Al", "12k", 0.168, 0.336, 0.1085], ["O", "4e", 0, 0, 0.1494], ["O", "4f", "1/3", "2/3", 0.0541], ["O", "6h", 0.8179, 0.6358, 0.25], ["O", "12k", 0.1547, 0.3094, 0.5519], ["O", "12k", 0.4986, 0.9972, 0.1474]], "relaxed_in": "r²SCAN", "starting_structure": "a calculated one from the Materials Cloud three-dimensional crystals database, as copied in the data set Massive Atomic Diversity"}, "ground_state": {"method": "r²SCAN", "program": "our DFT code", "energy_above_hull_meV_per_atom": 6, "magnetic_order": "none"}, "notes_on_the_results": {"notes": ["The remaining notes are on the crystal's structure and ground state.", "The ground state's band edges weren't searched for again with spin–orbit coupling, so its gap with that may be too wide."]}, "run_times": {"this_property": ["Our DFT code, r²SCAN single point with density of states (64 atoms, 75 k-points, 432-point k-mesh for the density of states): 56 s on 16 vCPUs (AMD EPYC)."]}}